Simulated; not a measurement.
{"formula": "CaMn2As2", "space_group": "P-3m1", "property": "refractive index and optical absorption", "method": {"name": "r²SCAN by independent particles, moved to HSE06's gap, without excitons, local fields, phonons or spin–orbit coupling", "program": "dft", "known_error": "We have no test on magnets, and in our tests on 54 other crystals with direct gaps over 1.2 eV, it missed the refractive index measured below the gap by 3% on average."}, "notes": ["In a magnet one shift for all transitions is crude, and those within an ion's own shell, which colour many such crystals, are missing.", "HSE06 can hold up moments and open a false gap in a compound that is really a metal, as many with one d electron or a mixed valence are.", "The onsets share the error of HSE06's gap. We have no test on such magnets, and in our tests on 44 magnetic insulators of 3d metals HSE06 missed the measured gap by 0.7 eV on average.", "Coordinates of k are in the reciprocal axes of the conventional cell.", "The remaining notes are on the crystal's structure and ground state.", "A non-collinear magnetic order, of which none was calculated, may be lower.", "r²SCAN can choose the wrong magnetic order, or give one to a crystal that really has none."], "caution": "Some of these results are doubtful; see the notes after them.", "values": {"refractive_index_at_long_wavelengths": 2.97, "electronic_permittivity": 8.79, "refractive_index_at_589_nm": 3.6, "refractive_index_at_589_nm_by_polarisation": {"across c": 3.55, "along c": 3.69}, "birefringence_at_long_wavelengths": 0.119, "birefringence_at_589_nm": 0.136, "abbe_number": null, "onset_of_direct_absorption_at_1_per_μm_eV": 2.14, "onset_above_band_gap_eV": 1.15, "onset_of_direct_absorption_at_10_per_μm_eV": 2.45, "direct_absorption_at_589_nm_per_μm": 0, "efficiency_of_an_ideal_solar_cell_0.5_μm_thick_by_direct_absorption_percent": 7.1}, "structure": {"cell": {"a": 4.225, "c": 6.969}, "sites": [["Ca", "1a", 0, 0, 0], ["Mn", "2d", "1/3", "2/3", 0.3797], ["As", "2d", "1/3", "2/3", 0.7414]], "relaxed_in": "r²SCAN", "starting_structure": "a calculated one from the Materials Project"}, "ground_state": {"method": "r²SCAN", "program": "dft", "energy_above_hull_meV_per_atom": 0, "magnetic_order": "antiferromagnetic"}, "notes_on_the_results": {"notes": ["Every transition is moved up by 0.91 eV, which makes the least direct gap 2.14 eV, as in HSE06. The band gap in HSE06 is 1.00 eV, and without phonons nothing is absorbed between the two.", "The transition across r²SCAN's least direct gap, at a point near k = (0.08, 0, 0), is weak: its Kane energy 2|p|²/m is 0.23 eV, as a mean over polarisations (0.35 across c and 0.00 along c). The first transition at that point whose mean Kane energy is 1 eV or more lies 0.97 eV higher.", "The polarisations' onsets lie close together: their spread, from where one reaches 1 per μm to where all do, is 0.04 eV.", "Up to 9 eV, the mean ε₂, smoothed, has a peak of 12 at 4.1 eV.", "The mean index rises by 0.4990 from 656 to 486 nm, for an Abbe number of 5.2, which doesn't count, since the crystal absorbs at or near those wavelengths.", "Sunlight (AM1.5G) offers 48.5 mA/cm² above the band gap of 1.00 eV, of which a film 500 nm thick on a mirror, with no reflection at its front, absorbs 11.6. With only the radiative loss of a perfect absorber with that gap, a film's efficiency would be 7.1%. That counts only direct absorption. With so indirect a gap a real film also absorbs with a phonon's help, as silicon does, and could be far more efficient.", "The remaining notes are on the crystal's structure and ground state.", "Learned potentials relaxed some other structures of this formula and put them higher, and DFT didn't calculate them, so one may still be lower.", "In rougher runs, whose k-points may differ, another magnetic order has nearly the lowest one's energy, and a gap in r²SCAN that is about 0.6 eV wider.", "Without a U, the gap in r²SCAN of a compound with moments on an open d shell can be several times too narrow."]}, "run_times": {"this_property": ["HSE06 single point with band energies (5 atoms, 75 k-points, bands at 2 k-points, spin-polarised): 36 s on 16 vCPUs (Intel Xeon).", "HSE06 single point (5 atoms, 75 k-points, spin-polarised): 16 s on 16 vCPUs (AMD EPYC).", "r²SCAN single point with independent-particle optics, 2 runs (5 atoms, 450 k-points, spin-polarised): 66 s (1 k-point for the optics, 23 empty bands) and 10 min (37 empty bands) on 4 vCPUs (Intel Xeon).", "Together these used 59 vCPU-minutes."]}}